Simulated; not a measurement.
{"formula": "LaIr12B6", "space_group": "R-3m", "property": "orbital make-up of the electronic states", "method": {"name": "r²SCAN, with Löwdin's projections of the states", "program": "our DFT code", "known_error": "In our tests on 61 crystals, our DFT code and VASP agreed within 0.05 eV on a centre and 1 point on a share nine times in ten, but another choice of orbitals often changes a share by 10 to 60% of itself, and typically moves a centre by 0.1 eV, or by 0.3 for an early metal's d and 0.7 for a metal's p."}, "notes": ["Our DFT code projects the states on free atoms' orbitals, made orthogonal by Löwdin's method, and our own script averages over energy, so counts and shares are approximate.", "A shell's centre is the mean energy of the middle 80% of its filled states, over all its element's atoms, and its marks are the means around their 10% and 90% points. Its count includes its share of the bonds, so a formally empty shell has one too.", "Energies are from the Fermi level, and states are counted down to −12 eV, or −17 for La 5d and B 2p. A shell may have gaps between its marks, so its centre is a mean and needn't be a level. Weight in a distant band can pull a mark far out, and the centre too.", "Densities of states are of both spins, and are converged to about 5%, except beside narrow peaks and in dips. Those at the Fermi level are averaged over about 0.1 eV, so beside a steep edge they take in its tail.", "The rest of the states lies in shells that aren't named, such as most elements' outer s, or in no orbital, as between the atoms. Most metals' empty p shells aren't projected on, so their neighbours' counts and shares take in part of that weight.", "The d shell of La is wide enough to take in part of the neighbours' states, so its weight in the filled states and at the Fermi level can be too high.", "The f shell of La is empty in the free atom, so its count is mixed in from other states, and its weight in the filled states and at the Fermi level depends much on the projection.", "These states are calculated without spin–orbit coupling, which would split Ir 5d."], "structure": {"cell": {"a": 10.263, "c": 8.133}, "sites": [["La", "3a", 0, 0, 0], ["Ir", "18g", 0.3643, 0, 0.5], ["Ir", "18h", 0.0873, 0.9127, 0.3599], ["B", "18h", 0.1445, 0.8555, 0.6279]], "relaxed_in": "r²SCAN", "starting_structure": "a calculated one from the Alexandria database"}, "values": {"filled_shells": {"La 5d": {"electrons_per_atom": 1.9, "centre_eV": -3.15, "lower_mark_eV": -7.5, "upper_mark_eV": -0.7}, "La 4f": {"electrons_per_atom": 0.2, "centre_eV": -1.76, "lower_mark_eV": -5.3, "upper_mark_eV": -0.3}, "Ir 5d": {"electrons_per_atom": 7.8, "centre_eV": -3.84, "lower_mark_eV": -7.2, "upper_mark_eV": -1.0}, "B 2p": {"electrons_per_atom": 2.5, "centre_eV": -5.43, "lower_mark_eV": -8.3, "upper_mark_eV": -2.1}}, "states_at_the_fermi_level_per_eV_per_atom": 0.72, "mean_states_per_eV_per_atom_in_ranges_from_the_fermi_level": {"−1.5 to 0 eV": 0.66, "−0.3 to 0 eV": 0.67, "0 to 0.3 eV": 0.53, "0 to 1.5 eV": 0.45}, "shares_at_the_fermi_level_percent": {"Ir 5d": 84, "B 2p": 5, "La 5d": 3, "La 4f": 1, "the rest": 8}, "states_at_the_fermi_level_per_eV_per_atom_of_its_element": {"La 5d": 0.36, "La 4f": 0.091, "Ir 5d": 0.95, "B 2p": 0.12}}, "ground_state": {"method": "r²SCAN", "program": "our DFT code", "energy_above_hull_meV_per_atom": 55, "magnetic_order": "none"}, "notes_on_the_results": {"notes": ["Within 1.5 eV of the Fermi level the density of states, per eV and atom and averaged over about 0.1 eV, is highest (1.01) at −1.45 eV. Within 1.5 eV of the Fermi level it is lowest (0.30) at +0.75 eV."]}, "run_times": {"this_property": ["Our DFT code, r²SCAN single point with density of states (19 atoms, 6×6×6 k-mesh, 11×11×11 k-mesh for the density of states): 28 s on 16 vCPUs (AMD EPYC)."]}}